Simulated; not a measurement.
{"formula": "CeO(SeO4)", "space_group": "C2/c", "property": "relaxed structure and formation energy", "method": {"name": "r²SCAN", "program": "dft", "known_error": "On oxides and halides in our tests, it missed measured formation enthalpies by 0.07 eV per atom and volumes by 1% on average. Its competing phases and elements may have used any of our builds. Put on one zero, their energies agreed within 0.13 meV per atom in nine of ten, but about one magnetic run in fifty ended in another state."}, "notes": ["The hull is built from a list of measured and predicted phases of these elements, in the same method. Most of those were relaxed by a learned potential and then loosely by DFT, which in a few left the potential's cell as it was.", "A label such as O1 counts that element's sites, in the structure's order.", "The formation energy is relative to fcc Ce, trigonal Se and O₂ molecules.", "The gap in r²SCAN is typically 20 to 30% too narrow, by our tests."], "caution": "Some of these results are doubtful; see the notes after them.", "structure": {"cell": {"a": 8.484, "b": 8.064, "c": 8.107, "beta": 119.42}, "sites": [["Ce", "4a", 0, 0, 0], ["Se", "4e", 0, 0.3952, 0.25], ["O", "4e", 0, 0.9465, 0.25], ["O", "8f", -0.0118, 0.279, 0.077], ["O", "8f", 0.1805, 0.5118, 0.3334]], "relaxed_in": "r²SCAN", "before_relaxation": {"source": "a calculated one from the Alexandria database", "space_group": "C2/c", "cell": {"a": 8.478, "b": 8.553, "c": 8.163, "beta": 118.83}, "sites": [["Ce", "4a", 0, 0, 0], ["Se", "4e", 0, 0.3761, 0.25], ["O", "4e", 0, 0.9493, 0.25], ["O", "8f", 0.0012, 0.2651, 0.0812], ["O", "8f", 0.1816, 0.4897, 0.3429]]}}, "values": {"formation_energy_eV_per_atom": -1.916, "energy_above_hull_meV_per_atom": 39, "cohesive_energy_eV_per_atom": 4.87, "band_gap_eV": 2.05, "gap_is_direct": true, "least_direct_gap_eV": 2.05, "density_g_per_cm3": 4.11, "volume_Å3_per_atom": 17.26, "magnetic_order": "none", "dimensions_of_bonding": 3, "is_polar": false, "nearest_neighbours_Å": {"Se–O": 1.63, "Ce–O": 2.07}, "neighbours": {"Ce": "6 O (2 at 2.07, 2 at 2.35 and 2 at 2.36 Å, the nearest two 180° apart) [CeO₆ octahedron, uneven bonds, angles 85 to 95°]", "Se": "4 O (2 at 1.63 and 2 at 1.65 Å) [SeO₄ tetrahedron]", "O1": "2 Ce at 2.07 Å (156° apart)", "O2": "1 Se at 1.65 Å and 1 Ce at 2.35 Å", "O3": "1 Se at 1.63 Å and 1 Ce at 2.36 Å"}, "lowest_mixture_of_other_formulas": [{"formula": "Ce(SeO4)2", "space_group": "Pbca", "share_of_atoms": 0.786, "formation_energy_eV_per_atom": -1.474}, {"formula": "CeO2", "space_group": "Fm-3m", "share_of_atoms": 0.214, "formation_energy_eV_per_atom": -3.718, "structure_is_from": "the Materials Project"}], "energy_above_that_mixture_meV_per_atom": 39}, "notes_on_the_results": {"notes": ["DFT reaches this structure both by itself and after a learned potential has taken the relaxation's first steps. No distortion of lower symmetry was looked for, except any that an order of spins or orbitals brings, so the crystal may be unstable against one.", "Through its 6 O, Ce shares corners with 2 Ce (Ce–O–Ce 156°) and 4 Se. Through its 4 O, Se shares corners with 4 Ce.", "Learned potentials relaxed some other structures of this formula and put them higher, and DFT didn't calculate them, so one may still be lower.", "No moments survive from a start with parallel spins.", "The band gap is direct, at the zone-boundary point k = (0, 1, 0). The valence bands are as high at the zone-boundary point k = (0.5, 0.5, 0), to within 0.01 eV. Here k is in the reciprocal axes of the conventional cell."]}, "run_times": {"relaxation_and_ground_state": ["The learned potential PET-MAD, first guess at the structure, which DFT may not use (14 atoms): 14 s on 4 vCPUs (Intel Xeon).", "r²SCAN single point, 3 runs (14 atoms): from 15 s (175 k-points) to 38 s (45 k-points, spin-polarised) on 4 vCPUs, summing to 71 s.", "r²SCAN relaxation, 2 runs (14 atoms): 20 s (32 k-points, 7 steps) and 31 s (45 k-points, 8 steps) on 4 vCPUs (Intel Xeon 6975P-C).", "r²SCAN single point with band energies, 3 runs (14 atoms, 36 k-points): from 19 s (bands at 76 k-points) to 23 s (bands at 91 k-points) on 4 vCPUs (Intel Xeon), summing to 61 s.", "Together these used 13 vCPU-minutes."]}}